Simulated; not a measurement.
{"material": "amorphous Si₀.₇Zr₀.₃O₁.₄₅N₀.₃₆ on monolayer WSe₂", "family": "amorphous insulators on monolayer channels", "design": {"channel": "WSe2", "host": "Si", "guest": "Zr", "share": 0.3, "nitrogen": 0.2}, "what": "one periodic stack of amorphous Si₀.₇Zr₀.₃O₁.₄₅N₀.₃₆ and monolayer WSe₂, with two interfaces", "formula": "W12Zr14H8N18O71Se24Si33", "method": "A stack is periodic, with one perfect trigonal prismatic sheet of 12 formula units between the two faces of a film of the insulator. The film was melted and quenched alone by the learned potential PET-MAD, with every mass set to 25 u, and four hydrogens on each face, which extra anions balance (two H₂O in an oxide). Restraints kept it within 21 Å, the anions apart, and each hydrogen on an anion near its face. That potential, with D3's dispersion, laid the sheet on the film and set the stack's height. Then r²SCAN+rVV10 relaxed its atoms for up to about eight steps at Γ, and r²SCAN at one other k-point lined up the sheet and the film's middle by the potentials at their atoms. The insulator's edges are medians over 6 cells of the glass alone, which PET-MAD quenched and r²SCAN relaxed. They are from PBE0 with 1/ε∞ of exact exchange, in one snapshot of PET-MAD's zero-point and 300 K vibrations. The sheet is cut from the 2H crystal, as r²SCAN+rVV10 relaxes that. Its edges are the free sheet's in HSE06, each moved as spin–orbit coupling moves r²SCAN's. The code is our DFT code, but for the crystal, the spin–orbit shifts and the glass's ε∞, which are VASP's.", "check_against_measurements": {"summary": "This method failed its check, against 20 barriers for holes by photoemission on MoS₂ and WS₂ of one or more layers. A change of insulator was 1.31 eV off (root mean square), where 0.5 was allowed and predicting no change gives 1.28. The values were 1.0 eV off, and the worst, one each of TiO₂ and ZnO, 2.5 eV. Three changes of channel on silica were 0.95 eV off, against 0.57. Six conduction edges by internal photoemission were from 0.4 eV too low to 1.4 eV too high. These figures are from before hydrogen was tethered to the anions in the melt. The channel's gap, which the barrier for electrons subtracts, is unchecked, as are the density, the permittivity and the bonds.", "properties": {}}, "caveats": ["The barriers rest on the dipoles of the film's faces, which the potential and the assumed amount of hydrogen set, and the standard errors leave that out. The potential feels no long-range field, and nothing keeps a film unpolarised. So a stack's barriers are for the film's middle, between faces whose own can differ by 2 eV. An insulator that is grown on a sheet may meet it quite differently, and its screening of the sheet's gap isn't included.", "A stack has a gap if r²SCAN gives it over 0.3 eV at its one k-point. The others are averaged in, and the mean is unsound if they are the majority.", "By our own rule, a cell is partly crystallised if its cations' strongest Bragg peak is over half a perfect crystal's. Glassy ones have 0.15 to 0.4 of it, and some lie between.", "The hybrid's gaps of these glasses can miss those of real films by about 2 eV either way. Silica's is 9.9 eV against a measured 8.9 (Afanas'ev and Stesmans, 2000).", "The quick quench leaves defects in some films, such as molecules of water, or silicon with under four anions."], "against_photoemission": "This very pair wasn't compared. In the check's SiO₂ on multilayer WSe₂, the insulator's conduction edge over the channel's valence edge is 0.41 eV below one group's measured value. Nitrogen moves the valence edge, and this design may miss by another amount.", "this_stack": {"electron_barrier_ev": 1.54, "hole_barrier_ev": 3.186, "r2scan_gap_at_one_k_point_ev": 2.292}, "mean_of_all_stacks": {"electron_barrier_ev": 1.341, "hole_barrier_ev": 3.385, "percent_with_a_gap": 93.75}, "partly_crystallised": false, "strongest_bragg_peak_of_the_cations": 0.256, "closest_pair_across_without_hydrogen": {"atoms": "Se–O", "angstrom": 3.01}, "hydrogens_on_no_anion": 0, "oxygens_with_two_or_more_hydrogens": 0, "silicons_with_under_four_anions": 0, "quench_ps": 13.8, "structure_from_learned_potential": {"lattice_angstrom": [[11.424, 0.0, 0.0], [-5.712, 9.894, 0.0], [0.0, 0.0, 27.44]], "sites_fractional": [["W", 0.1652, 0.6674, 0.0722], ["Se", 0.8318, 0.3344, 0.0111], ["Se", 0.8314, 0.333, 0.1322], ["W", 0.3322, 0.0009, 0.0716], ["Se", 0.9982, 0.6676, 0.0126], ["Se", 0.9985, 0.667, 0.133], ["W", 0.1655, 0.167, 0.0712], ["Se", 0.8321, 0.8336, 0.0118], ["Se", 0.8315, 0.8345, 0.1328], ["W", 0.332, 0.5002, 0.0716], ["Se", 0.9981, 0.1667, 0.011], ["Se", 0.9981, 0.167, 0.1316], ["W", 0.4987, 0.8341, 0.0719], ["Se", 0.1651, 0.501, 0.0112], ["Se", 0.165, 0.4995, 0.1323], ["W", 0.4996, 0.3338, 0.0708], ["Se", 0.1646, 0.9996, 0.0111], ["Se", 0.1665, 0.0021, 0.1325], ["W", 0.6651, 0.6667, 0.0722], ["Se", 0.332, 0.3339, 0.0104], ["Se", 0.3339, 0.3341, 0.131], ["W", 0.831, 0.0002, 0.0716], ["Se", 0.4986, 0.6666, 0.0119], ["Se", 0.498, 0.6669, 0.1325], ["W", 0.6647, 0.1667, 0.0713], ["Se", 0.3317, 0.8334, 0.0112], ["Se", 0.3323, 0.8346, 0.1325], ["W", 0.8313, 0.5005, 0.0722], ["Se", 0.4984, 0.1665, 0.0103], ["Se", 0.4988, 0.1677, 0.1319], ["W", 0.9987, 0.8342, 0.0725], ["Se", 0.6665, 0.5015, 0.0109], ["Se", 0.6641, 0.4993, 0.1325], ["W", 0.9983, 0.3337, 0.0715], ["Se", 0.6646, 0.9998, 0.0107], ["Se", 0.6651, 0.001, 0.1323], ["Si", 0.6065, 0.6025, 0.4469], ["O", 0.8371, 0.6635, 0.7895], ["Si", 0.0896, 0.9113, 0.4193], ["O", 0.1109, 0.4781, 0.8758], ["O", 0.1199, 0.6568, 0.5912], ["Si", 0.7191, 0.0736, 0.7933], ["Si", 0.7877, 0.955, 0.7119], ["O", 0.42, 0.0651, 0.743], ["O", 0.5446, 0.7092, 0.474], ["O", 0.3119, 0.96, 0.5043], ["Si", 0.2473, 0.43, 0.5529], ["O", 0.7851, 0.8945, 0.5214], ["O", 0.3164, 0.5495, 0.6589], ["O", 0.5815, 0.4682, 0.7855], ["O", 0.1028, 0.0021, 0.467], ["Zr", 0.2129, 0.261, 0.2969], ["N", 0.6742, 0.2525, 0.5802], ["N", 0.88, 0.2087, 0.803], ["O", 0.1157, 0.3474, 0.342], ["O", 0.0837, 0.4605, 0.7716], ["Si", 0.275, 0.2382, 0.8165], ["Zr", 0.1432, 0.5377, 0.6409], ["N", 0.5041, 0.6279, 0.7318], ["O", 0.9292, 0.856, 0.4106], ["Zr", 0.8805, 0.304, 0.5753], ["Si", 0.6544, 0.8762, 0.4928], ["O", 0.3871, 0.233, 0.8515], ["O", 0.6749, 0.1476, 0.7472], ["O", 0.1306, 0.1932, 0.8443], ["O", 0.2112, 0.0258, 0.6848], ["O", 0.3135, 0.2146, 0.4911], ["O", 0.8871, 0.8932, 0.7069], ["N", 0.311, 0.3968, 0.7978], ["O", 0.9716, 0.7685, 0.5196], ["Si", 0.4361, 0.9342, 0.359], ["Si", 0.4694, 0.5193, 0.7838], ["Si", 0.8288, 0.7317, 0.375], ["N", 0.8477, 0.5202, 0.5503], ["O", 0.8718, 0.8866, 0.6046], ["O", 0.8819, 0.1213, 0.7095], ["Si", 0.0089, 0.63, 0.4098], ["O", 0.9226, 0.4546, 0.6276], ["O", 0.3538, 0.243, 0.3356], ["O", 0.566, 0.3652, 0.5264], ["N", 0.3389, 0.4982, 0.2936], ["O", 0.6822, 0.9117, 0.6676], ["O", 0.5011, 0.5125, 0.8998], ["Zr", 0.0889, 0.3406, 0.826], ["Zr", 0.939, 0.731, 0.8523], ["O", 0.5694, 0.6686, 0.6297], ["Zr", 0.8985, 0.3311, 0.7437], ["O", 0.5669, 0.7759, 0.9064], ["N", 0.4002, 0.921, 0.4207], ["O", 0.2828, 0.7408, 0.879], ["Si", 0.682, 0.4066, 0.5654], ["O", 0.4574, 0.4238, 0.6724], ["O", 0.1287, 0.0073, 0.5922], ["Si", 0.969, 0.1956, 0.659], ["O", 0.301, 0.7234, 0.4881], ["N", 0.6941, 0.9217, 0.7647], ["Si", 0.0437, 0.2236, 0.3809], ["O", 0.8944, 0.6348, 0.3745], ["Si", 0.5537, 0.1321, 0.7108], ["O", 0.0837, 0.5718, 0.3759], ["N", 0.7635, 0.7043, 0.888], ["O", 0.1392, 0.6458, 0.6971], ["O", 0.8642, 0.8108, 0.3221], ["O", 0.4149, 0.1479, 0.5973], ["N", 0.1274, 0.7885, 0.4321], ["Zr", 0.9794, 0.9397, 0.5374], ["N", 0.8663, 0.1544, 0.6107], ["Si", 0.5496, 0.765, 0.7678], ["O", 0.764, 0.9537, 0.3486], ["O", 0.1882, 0.067, 0.2828], ["Zr", 0.4434, 0.1644, 0.5163], ["Si", 0.2787, 0.8451, 0.4638], ["Si", 0.889, 0.9634, 0.3176], ["N", 0.6074, 0.0595, 0.372], ["O", 0.7126, 0.5457, 0.7045], ["O", 0.7986, 0.426, 0.7617], ["Si", 0.2807, 0.0777, 0.3292], ["Si", 0.6055, 0.4295, 0.6689], ["Si", 0.5613, 0.0397, 0.4344], ["O", 0.2407, 0.1263, 0.7735], ["O", 0.3585, 0.5928, 0.5568], ["O", 0.4124, 0.7816, 0.7797], ["Si", 0.4633, 0.5736, 0.6714], ["O", 0.089, 0.1598, 0.656], ["Si", 0.9594, 0.5997, 0.5985], ["N", 0.1663, 0.2554, 0.4238], ["Si", 0.1207, 0.6256, 0.8745], ["O", 0.888, 0.0016, 0.2609], ["O", 0.2888, 0.3346, 0.583], ["Zr", 0.4715, 0.8219, 0.8574], ["O", 0.017, 0.6527, 0.9049], ["O", 0.0227, 0.1005, 0.3419], ["Si", 0.8629, 0.6164, 0.4983], ["N", 0.7255, 0.6131, 0.4806], ["O", 0.6541, 0.471, 0.6138], ["N", 0.5366, 0.6732, 0.8219], ["O", 0.0547, 0.1429, 0.5185], ["O", 0.5399, 0.0501, 0.6589], ["O", 0.1858, 0.8653, 0.758], ["N", 0.5808, 0.2718, 0.678], ["N", 0.6775, 0.9839, 0.4474], ["Zr", 0.2575, 0.181, 0.6247], ["Zr", 0.1988, 0.6981, 0.7621], ["Si", 0.5567, 0.1764, 0.6243], ["O", 0.6707, 0.666, 0.3915], ["O", 0.187, 0.2762, 0.2267], ["Si", 0.7358, 0.5266, 0.7621], ["Zr", 0.007, 0.892, 0.6545], ["Si", 0.603, 0.6678, 0.8797], ["O", 0.5758, 0.1569, 0.4698], ["O", 0.892, 0.1788, 0.3986], ["O", 0.3039, 0.5363, 0.4081], ["O", 0.1045, 0.4078, 0.5746], ["Si", 0.1599, 0.165, 0.4755], ["O", 0.0264, 0.3499, 0.6805], ["O", 0.2464, 0.4143, 0.4947], ["Si", 0.2606, 0.0209, 0.7407], ["Si", 0.4183, 0.7151, 0.5181], ["O", 0.379, 0.7795, 0.3388], ["Si", 0.302, 0.4169, 0.4401], ["O", 0.1867, 0.0085, 0.3777], ["O", 0.948, 0.7066, 0.6342], ["O", 0.6079, 0.0123, 0.8372], ["O", 0.0759, 0.6555, 0.8202], ["N", 0.5499, 0.8574, 0.5415], ["O", 0.0488, 0.921, 0.8541], ["Zr", 0.2492, 0.5795, 0.3488], ["O", 0.4613, 0.4623, 0.44], ["Zr", 0.679, 0.8509, 0.6009], ["Si", 0.7422, 0.0433, 0.3889], ["O", 0.3736, 0.0072, 0.3252], ["O", 0.93, 0.5532, 0.4593], ["H", 0.1643, 0.1957, 0.2084], ["H", 0.3437, 0.5246, 0.2578], ["H", 0.4379, 0.5368, 0.3034], ["H", 0.9085, 0.9522, 0.2373], ["H", 0.0694, 0.0147, 0.8527], ["H", 0.4481, 0.3167, 0.8677], ["H", 0.4071, 0.4869, 0.9021], ["H", 0.7922, 0.7427, 0.9225]]}, "structure_after_r2scan": {"lattice_angstrom": [[11.424, 0.0, 0.0], [-5.712, 9.894, 0.0], [0.0, 0.0, 27.44]], "sites_fractional": [["W", 0.1817, 0.6857, 0.0727], ["Se", 0.8484, 0.3535, 0.0111], ["Se", 0.848, 0.3518, 0.1329], ["W", 0.3481, 0.0194, 0.0722], ["Se", 0.0154, 0.6871, 0.0125], ["Se", 0.0151, 0.6856, 0.1338], ["W", 0.1813, 0.1857, 0.072], ["Se", 0.8487, 0.8519, 0.0121], ["Se", 0.848, 0.8533, 0.1333], ["W", 0.3476, 0.5187, 0.0724], ["Se", 0.0146, 0.1858, 0.011], ["Se", 0.0131, 0.1853, 0.1324], ["W", 0.5152, 0.8526, 0.0724], ["Se", 0.1817, 0.5199, 0.0113], ["Se", 0.181, 0.5181, 0.1333], ["W", 0.5161, 0.3528, 0.0715], ["Se", 0.181, 0.0185, 0.0114], ["Se", 0.1827, 0.0205, 0.1336], ["W", 0.6814, 0.6847, 0.0728], ["Se", 0.3478, 0.3524, 0.011], ["Se", 0.3506, 0.3529, 0.1322], ["W", 0.8472, 0.0192, 0.0719], ["Se", 0.5147, 0.6847, 0.0124], ["Se", 0.5144, 0.6854, 0.1334], ["W", 0.6816, 0.1855, 0.0718], ["Se", 0.3481, 0.8521, 0.0115], ["Se", 0.3487, 0.8531, 0.1332], ["W", 0.8484, 0.5194, 0.0725], ["Se", 0.5147, 0.1852, 0.0109], ["Se", 0.5155, 0.1863, 0.1326], ["W", 0.0159, 0.8532, 0.0731], ["Se", 0.6831, 0.5201, 0.0111], ["Se", 0.681, 0.5179, 0.1333], ["W", 0.0148, 0.3527, 0.0719], ["Se", 0.6807, 0.0184, 0.0108], ["Se", 0.6816, 0.0195, 0.1331], ["Si", 0.6034, 0.5998, 0.4464], ["O", 0.8284, 0.6595, 0.7896], ["Si", 0.0862, 0.907, 0.4194], ["O", 0.0896, 0.4625, 0.8768], ["O", 0.1171, 0.6537, 0.5923], ["Si", 0.7116, 0.066, 0.7927], ["Si", 0.7822, 0.9499, 0.7112], ["O", 0.4147, 0.0602, 0.7423], ["O", 0.5425, 0.7084, 0.4728], ["O", 0.3074, 0.955, 0.5045], ["Si", 0.2464, 0.4272, 0.5526], ["O", 0.7839, 0.8893, 0.5204], ["O", 0.3138, 0.5442, 0.6566], ["O", 0.5752, 0.4621, 0.785], ["O", 0.0997, 0.9992, 0.4667], ["Zr", 0.2148, 0.2594, 0.2966], ["N", 0.6742, 0.2485, 0.5807], ["N", 0.8717, 0.2013, 0.8027], ["O", 0.1141, 0.3465, 0.341], ["O", 0.077, 0.448, 0.7725], ["Si", 0.2697, 0.2323, 0.8165], ["Zr", 0.1397, 0.5346, 0.6419], ["N", 0.4969, 0.6211, 0.7314], ["O", 0.9256, 0.8521, 0.4108], ["Zr", 0.8801, 0.2986, 0.5751], ["Si", 0.6539, 0.8749, 0.4925], ["O", 0.3802, 0.2221, 0.851], ["O", 0.6691, 0.1413, 0.7466], ["O", 0.125, 0.1848, 0.8445], ["O", 0.2067, 0.0187, 0.6845], ["O", 0.3099, 0.2124, 0.4898], ["O", 0.8826, 0.889, 0.7063], ["N", 0.3066, 0.3911, 0.7989], ["O", 0.9686, 0.7658, 0.5196], ["Si", 0.4331, 0.9294, 0.3593], ["Si", 0.4636, 0.5137, 0.7839], ["Si", 0.8261, 0.7288, 0.3747], ["N", 0.8449, 0.5173, 0.5501], ["O", 0.8705, 0.8844, 0.6044], ["O", 0.8768, 0.1164, 0.7089], ["Si", 0.0052, 0.6258, 0.4099], ["O", 0.9206, 0.4507, 0.6273], ["O", 0.3507, 0.2389, 0.338], ["O", 0.5634, 0.3591, 0.5261], ["N", 0.3458, 0.495, 0.2957], ["O", 0.6778, 0.9072, 0.6665], ["O", 0.4979, 0.5084, 0.8992], ["Zr", 0.0777, 0.3283, 0.8272], ["Zr", 0.929, 0.7262, 0.8526], ["O", 0.569, 0.6626, 0.6301], ["Zr", 0.8935, 0.3264, 0.7438], ["O", 0.5521, 0.7683, 0.9058], ["N", 0.3972, 0.9162, 0.421], ["O", 0.2651, 0.7237, 0.8722], ["Si", 0.6801, 0.4014, 0.565], ["O", 0.453, 0.4171, 0.672], ["O", 0.1269, 0.0051, 0.5922], ["Si", 0.9671, 0.1915, 0.6594], ["O", 0.2984, 0.7191, 0.4885], ["N", 0.6874, 0.9159, 0.7634], ["Si", 0.0413, 0.2223, 0.3796], ["O", 0.8919, 0.632, 0.3743], ["Si", 0.5486, 0.1265, 0.7102], ["O", 0.0795, 0.5657, 0.3768], ["N", 0.757, 0.7089, 0.8873], ["O", 0.1354, 0.6386, 0.6995], ["O", 0.8627, 0.8082, 0.3219], ["O", 0.4125, 0.144, 0.5967], ["N", 0.1239, 0.7843, 0.4323], ["Zr", 0.9782, 0.9378, 0.5372], ["N", 0.8665, 0.1504, 0.6104], ["Si", 0.5424, 0.7589, 0.7671], ["O", 0.7628, 0.9488, 0.3503], ["O", 0.1905, 0.0661, 0.2827], ["Zr", 0.4377, 0.1597, 0.5154], ["Si", 0.2751, 0.8401, 0.464], ["Si", 0.8863, 0.9605, 0.3175], ["N", 0.604, 0.0539, 0.3723], ["O", 0.708, 0.5409, 0.7043], ["O", 0.7922, 0.4206, 0.7621], ["Si", 0.279, 0.0747, 0.3299], ["Si", 0.602, 0.4242, 0.6687], ["Si", 0.5581, 0.0359, 0.4346], ["O", 0.2352, 0.1224, 0.7724], ["O", 0.3615, 0.5889, 0.5554], ["O", 0.406, 0.7767, 0.7788], ["Si", 0.4596, 0.5676, 0.6711], ["O", 0.0869, 0.1556, 0.6568], ["Si", 0.9556, 0.5955, 0.5983], ["N", 0.1629, 0.2531, 0.4228], ["Si", 0.1013, 0.6101, 0.8728], ["O", 0.8833, 0.9998, 0.2613], ["O", 0.2862, 0.3293, 0.5822], ["Zr", 0.4595, 0.8155, 0.8569], ["O", 0.0041, 0.6445, 0.9041], ["O", 0.02, 0.0988, 0.3408], ["Si", 0.8596, 0.6137, 0.4983], ["N", 0.7215, 0.6099, 0.4807], ["O", 0.6503, 0.464, 0.6135], ["N", 0.5296, 0.6682, 0.8213], ["O", 0.0508, 0.1396, 0.5177], ["O", 0.5341, 0.044, 0.6583], ["O", 0.1801, 0.8607, 0.7595], ["N", 0.5783, 0.2667, 0.6774], ["N", 0.6787, 0.9855, 0.448], ["Zr", 0.2554, 0.1777, 0.625], ["Zr", 0.1913, 0.6931, 0.7646], ["Si", 0.5539, 0.1712, 0.6237], ["O", 0.6679, 0.6634, 0.3911], ["O", 0.188, 0.2719, 0.227], ["Si", 0.7297, 0.5215, 0.762], ["Zr", 0.0034, 0.8871, 0.6547], ["Si", 0.5943, 0.6644, 0.8795], ["O", 0.5713, 0.1529, 0.4698], ["O", 0.89, 0.1784, 0.3975], ["O", 0.3006, 0.5345, 0.408], ["O", 0.1053, 0.4073, 0.5749], ["Si", 0.1561, 0.1624, 0.4746], ["O", 0.023, 0.3456, 0.6802], ["O", 0.2414, 0.409, 0.4943], ["Si", 0.2553, 0.0156, 0.7408], ["Si", 0.4181, 0.7125, 0.5174], ["O", 0.3754, 0.7754, 0.3388], ["Si", 0.2984, 0.4141, 0.4395], ["O", 0.1818, 0.0035, 0.3775], ["O", 0.9428, 0.7013, 0.6343], ["O", 0.5995, 0.004, 0.8359], ["O", 0.0539, 0.6369, 0.8184], ["N", 0.5491, 0.8549, 0.5409], ["O", 0.0485, 0.9158, 0.8554], ["Zr", 0.2449, 0.5748, 0.3482], ["O", 0.458, 0.4601, 0.4398], ["Zr", 0.6763, 0.8438, 0.6005], ["Si", 0.7408, 0.0415, 0.389], ["O", 0.3712, 0.0036, 0.3259], ["O", 0.9256, 0.5494, 0.4593], ["H", 0.1809, 0.2003, 0.2064], ["H", 0.3593, 0.5263, 0.2603], ["H", 0.4415, 0.531, 0.3088], ["H", 0.8807, 0.9401, 0.2361], ["H", 0.0641, 0.0079, 0.8537], ["H", 0.4418, 0.3033, 0.8683], ["H", 0.4032, 0.4778, 0.9034], ["H", 0.7867, 0.7533, 0.9209]]}, "definitions": "The barrier for holes is the channel's valence edge less the insulator's, and that for electrons is the insulator's conduction edge less the channel's. By our own rule, the glass's valence edge passes over one filled level for every 20 anions, which in oxides usually puts it 0.2 to 0.7 eV under the highest, and with nitrogen can put it further. Its conduction edge passes over up to as many empty levels that are spread over fewer than ten atoms.", "run_times": ["r²SCAN and HSE06 on the channel in our DFT code, 2 runs (3 to 12 atoms): 24 to 45 s each on 16 vCPUs (AMD EPYC, Intel Xeon).", "melt, quench and vibrations of the glass with PET-MAD, 6 runs (113 atoms): 938 to 1,040 s each on 4 vCPUs (Intel Xeon).", "r²SCAN relaxation of the glass in our DFT code, 6 runs (113 atoms): 189 to 367 s each on 16 vCPUs (AMD EPYC).", "levels of the glass in our DFT code, once with HSE06 and twice with dielectric-dependent PBE0, 6 runs (113 atoms): 261 to 456 s each on 16 vCPUs (AMD EPYC, Intel Xeon).", "melt and quench of the film with PET-MAD, 16 runs (144 atoms): 1,112 to 2,999 s each on 4 vCPUs (AMD EPYC, Intel Xeon).", "relaxation of the sheet on the film with PET-MAD and D3, 16 runs (180 atoms): 383 to 967 s each on 4 vCPUs (AMD EPYC, Intel Xeon).", "r²SCAN+rVV10 relaxation of the stack in our DFT code, 16 runs (180 atoms): 77 to 222 s each on 16 vCPUs (AMD EPYC, Intel Xeon)."]}